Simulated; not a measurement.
{"formula": "Ba2Bi2O2S3", "space_group": "C2/m", "property": "Bader charges", "method": {"name": "r²SCAN+rVV10, with Bader's analysis of the density", "program": "our DFT code", "known_error": "In our tests on over 100 crystals, our DFT code's and VASP's mean charges of an element differed by 0.01 e in the median, and by about 0.3 e at most, in perchlorates, where our DFT code's match a calculation with all the electrons."}, "notes": ["A Bader charge is not an oxidation state: in a salt it's usually smaller, and in an alloy it also counts how the atoms share the space.", "Our own script averages the atoms' charges, and gives any maximum of the density on a bond between two like atoms of a non-metal or metalloid to those atoms.", "The values leave out spin–orbit coupling.", "The remaining notes are on the crystal's structure and ground state.", "Without spin–orbit coupling, the gap in r²SCAN+rVV10 of a compound of Pb, Bi or Po can be far wider than the real one, as it is in PbTe and Bi₂Te₃.", "With spin–orbit coupling a gap in r²SCAN+rVV10 is usually too narrow, so it needn't be nearer the real one than the gap without."], "structure": {"cell": {"a": 13.59, "b": 4.06, "c": 9.697, "beta": 124.8}, "sites": [["Ba", "4i", 0.0911, 0, 0.3905], ["Bi", "4i", 0.3139, 0, 0.8697], ["O", "4i", 0.3147, 0, 0.6573], ["S", "2a", 0, 0, 0], ["S", "4i", 0.3581, 0, 0.2723]], "relaxed_in": "r²SCAN+rVV10", "starting_structure": "a calculated one, made by putting other elements into a structure from the Materials Project or the Crystallography Open Database and relaxing it with the learned potential PET-OMat"}, "values": {"mean_charges_e": {"Ba": 1.54, "Bi": 1.49, "O": -1.3, "S": -1.15}, "mean_basin_volumes_Å3": {"Ba": 25.3, "Bi": 23.1, "O": 15.1, "S": 30.9}}, "ground_state": {"method": "r²SCAN+rVV10", "program": "our DFT code", "energy_above_hull_meV_per_atom": 0, "magnetic_order": "none"}, "run_times": {"this_property": ["Our DFT code, r²SCAN+rVV10 single point with Bader charges (9 atoms, 200 k-points): 9 s on 16 vCPUs (AMD EPYC)."]}}